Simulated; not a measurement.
{"formula": "C23H14N2", "space_group": "P2_1", "property": "band gap", "method": {"name": "HSE06, without phonons or spin–orbit coupling, but for the values that name the coupling", "program": "dft", "known_error": ""}, "notes": ["Coordinates of k are in the reciprocal axes of the conventional cell."], "structure": {"cell": {"a": 12.999, "b": 3.752, "c": 15.272, "beta": 103.95}, "sites": [["C", "2a", 0.0009, 0, 0.3647], ["C", "2a", 0.0046, 0.9444, 0.2742], ["C", "2a", 0.0844, 0.9145, 0.4379], ["C", "2a", 0.0947, 0.794, 0.2573], ["C", "2a", 0.0994, 0.7057, 0.0898], ["C", "2a", 0.1388, 0.6866, 0.1829], ["C", "2a", 0.1625, 0.5881, 0.0343], ["C", "2a", 0.1757, 0.7589, 0.4217], ["C", "2a", 0.2426, 0.5432, 0.22], ["C", "2a", 0.2407, 0.9098, 0.7622], ["C", "2a", 0.2638, 0.4489, 0.0705], ["C", "2a", 0.2616, 0.5606, 0.3163], ["C", "2a", 0.277, 0.6215, 0.4678], ["C", "2a", 0.2787, 0.9239, 0.8542], ["C", "2a", 0.3043, 0.4249, 0.1628], ["C", "2a", 0.3013, 0.7518, 0.7071], ["C", "2a", 0.3192, 0.6109, 0.5644], ["C", "2a", 0.3284, 0.4998, 0.4014], ["C", "2a", 0.3787, 0.78, 0.8957], ["C", "2a", 0.4025, 0.606, 0.7493], ["C", "2a", 0.421, 0.4583, 0.601], ["C", "2a", 0.439, 0.6215, 0.844], ["C", "2a", 0.4614, 0.4537, 0.6921], ["H", "2a", 0.0212, 0.8136, 0.061], ["H", "2a", 0.0618, 0.5198, 0.7804], ["H", "2a", 0.0706, 0.6141, 0.6222], ["H", "2a", 0.0798, 0.9701, 0.5063], ["H", "2a", 0.1336, 0.607, 0.9616], ["H", "2a", 0.1649, 1.0257, 0.7292], ["H", "2a", 0.232, 0.0514, 0.8953], ["H", "2a", 0.3112, 0.3574, 0.0255], ["H", "2a", 0.3826, 0.3174, 0.1904], ["H", "2a", 0.4053, 0.3753, 0.4135], ["H", "2a", 0.4079, 0.7942, 0.9684], ["H", "2a", 0.4654, 0.3424, 0.5565], ["H", "2a", 0.4615, 0.8358, 0.279], ["H", "2a", 0.5152, 0.5023, 0.8753], ["N", "2a", 0.1722, 0.7111, 0.3321], ["N", "2a", 0.2611, 0.7495, 0.6166]], "relaxed_in": "r²SCAN+rVV10", "starting_structure": "a measured one from the Crystallography Open Database"}, "values": {"band_gap_eV": 2.5, "gap_type": "indirect", "valence_top_at": "zone-boundary point k = (0.5, 0, 0)", "conduction_bottom_at": "zone-boundary point k = (0, 0.5, 0.5)", "least_direct_gap_eV": 2.62, "least_direct_gap_at": "zone-boundary point k = (0, 0, 0.5)", "band_gap_with_spin_orbit_eV": 2.5}, "ground_state": {"method": "r²SCAN+rVV10", "program": "dft", "energy_above_hull_meV_per_atom": 184, "band_gap_eV": 1.98, "magnetic_order": "none"}, "notes_on_the_results": {"notes": ["Spin–orbit coupling doesn't change the gap in r²SCAN on this structure, and so is taken not to change HSE06's.", "The remaining notes are on the crystal's structure and ground state.", "Its volume ends 6% smaller than in the measured structure from which it began. The calculation leaves out thermal and zero-point expansion."]}, "run_times": {"this_property": ["HSE06 single point with band energies (78 atoms, 18 k-points, bands at 7 k-points): 55 s on 32 vCPUs (Intel Xeon).", "r²SCAN single point, 2 runs (78 atoms): 14 s (18 k-points) and 20 s (60 k-points) on 16 vCPUs.", "r²SCAN single point with band energies, 3 runs (78 atoms, 18 k-points): from 16 s (bands at 11 k-points) to 29 s (bands at 37 k-points) on 16 vCPUs (AMD EPYC), summing to 69 s.", "r²SCAN+SOC single point with band energies (78 atoms, 18 k-points, with a search for the band edges over many further k-points): 3.5 min on 16 vCPUs (Intel Xeon).", "Together these used 1.9 vCPU-hours.", "Of these, the runs added for a study of the band edges with spin–orbit coupling (methods run: r²SCAN, r²SCAN+SOC) used 83 vCPU-minutes.", "A calculation may also rest on runs that weren't added for it."]}}